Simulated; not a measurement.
{"formula": "Ba2AuUS5", "space_group": "Cmc2_1", "property": "Mössbauer parameters", "of": {"nucleus": "197Au"}, "method": {"name": "r²SCAN+rVV10", "program": "dft", "known_error": "Those of linear gold(I) were 11 to 38% too small, and those of square-planar gold(III) up to 1.9 mm/s off, most of all where the measured one is near zero. These runs use the DFT code's usual PAW data, as the ground state did."}, "notes": ["The hyperfine field rests on the calculated magnetic order, leaves out its orbital and dipolar parts, which can be as large, and isn't given as a value. It has hardly been tested at this nucleus, and may be several times off.", "Spin–orbit coupling is left out, which can move the gradients at and beside Au and U. In our tests it moved some heavy elements' by next to nothing, and Bi's in Bi₂Se₃ by over half.", "The gradients are those of the magnetic state, whose order, uneven filling of the orbitals or slight distortion can give a site a gradient or an asymmetry that the structure's symmetry forbids.", "The remaining notes are on the crystal's structure and ground state.", "A partly filled 5f shell has several states in r²SCAN, and a calculation can end in one that is up to 0.1 eV per atom above the lowest, with another gap and another ranking of the magnetic orders.", "The ground state's moments on uranium are the spins alone, without the orbital moments that spin–orbit coupling brings. The real moments on uranium, and their order, may be quite different, or they may vanish.", "r²SCAN puts the filled 5f levels of uranium too high and the empty ones too low, which can close a gap, and then makes its magnetic order unreliable.", "r²SCAN+rVV10 can give a metal moments that are too large, or that the real one lacks, and can choose the wrong order."], "structure": {"cell": {"a": 4.093, "b": 17.918, "c": 12.654}, "sites": [["Ba", "4a", 0, 0.1146, 0], ["Ba", "4a", 0, 0.1209, 0.3698], ["Au", "4a", 0, 0.4551, 0.2495], ["U", "4a", 0, 0.198, 0.6778], ["S", "4a", 0, 0.0529, 0.6429], ["S", "4a", 0, 0.2948, 0.0386], ["S", "4a", 0, 0.3008, 0.3187], ["S", "4a", 0, 0.3427, 0.6827], ["S", "4a", 0, 0.4983, 0.9263]], "relaxed_in": "r²SCAN+rVV10", "starting_structure": "a calculated one from the Alexandria database"}, "values": {"sites": {"Au": {"isomer_shift_mm_per_s": null, "quadrupole_splitting_mm_per_s": 3.5, "Vzz_1e21_V_per_m2": 30.1, "asymmetry": 0.77, "Vzz_axis": "at 89° to its shortest bond (to S)", "contact_hyperfine_field_T": null}}}, "ground_state": {"method": "r²SCAN+rVV10", "program": "dft", "energy_above_hull_meV_per_atom": 26, "magnetic_order": "ferromagnetic"}, "notes_on_the_results": {"notes": ["The parameters are for atoms at rest. Velocities are for the γ ray of 77.3 keV. The splitting has the sign of eQVzz, for the ground level's tabulated quadrupole moment Q of +547 mb (Stone, IAEA, INDC(NDS)-0833, 2021).", "At Au the isomer shift comes out as −0.07 mm/s.", "At Au the calculation gives a contact hyperfine field of −2.8 T, counted as positive along the crystal's net spin moment.", "The isomer shift is against a source in Pt, from the density at the nucleus by a straight line that is fitted to the measured shifts of 12 sites. It misses those by nearly a fifth of their range, so the shift isn't given as a value."]}, "run_times": {"this_property": ["r²SCAN+rVV10 single point with electric field gradients (18 atoms, 432 k-points, spin-polarised): 3.4 min on 16 vCPUs (Intel Xeon).", "r²SCAN+rVV10 single point with electric field gradients on a coarser k-mesh as a check (18 atoms, 180 k-points, spin-polarised): 11 min on 4 vCPUs (Intel Xeon).", "Together these used 97 vCPU-minutes."]}}